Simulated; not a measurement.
{"formula": "Rb2GaF5", "space_group": "P4/mmm", "property": "refractive index and optical absorption", "method": {"name": "r²SCAN by independent particles, moved to HSE06's gap, without excitons, local fields, phonons or spin–orbit coupling", "program": "dft", "known_error": "In our tests on 54 crystals with direct gaps over 1.2 eV, it missed the refractive index measured below the gap by 3% on average, while Abbe numbers were about a quarter too high, and absorption near the edge was often only half the measured."}, "notes": ["The onsets rest on HSE06's gap, which is too narrow in such halides, and leave out excitons, which lower a real edge and so take back part of that error. In our tests on five, that gap lay from 1.5 eV under the measured edge of absorption to 0.3 above it.", "The remaining notes are on the crystal's structure and ground state.", "The gap of a halide in r²SCAN is typically 25 to 35% too narrow, by our tests."], "caution": "The crystal's structure or ground state is in some doubt; see the notes after the results.", "values": {"refractive_index_at_long_wavelengths": 1.4, "electronic_permittivity": 1.95, "refractive_index_at_589_nm": 1.4, "birefringence_at_long_wavelengths": 0.002, "birefringence_at_589_nm": 0.002, "abbe_number": 100, "onset_of_direct_absorption_at_1_per_μm_eV": 8.36, "onset_above_band_gap_eV": 0.41, "onset_of_direct_absorption_at_10_per_μm_eV": 9.15, "direct_absorption_at_589_nm_per_μm": 0, "efficiency_of_an_ideal_solar_cell_0.5_μm_thick_by_direct_absorption_percent": 0.0}, "structure": {"cell": {"a": 6.188, "c": 3.912}, "sites": [["Rb", "2e", 0, 0.5, 0.5], ["Ga", "1a", 0, 0, 0], ["F", "1b", 0, 0, 0.5], ["F", "4j", 0.2136, 0.2136, 0]], "relaxed_in": "r²SCAN", "starting_structure": "a calculated one, made by putting other elements into a structure from the Materials Project or the Crystallography Open Database and relaxing it with the learned potential PET-OMat"}, "ground_state": {"method": "r²SCAN", "program": "dft", "energy_above_hull_meV_per_atom": 8, "magnetic_order": "none"}, "notes_on_the_results": {"notes": ["Every transition is moved up by 1.29 eV, which makes the least direct gap 7.98 eV, as in HSE06. The band gap in HSE06 is 7.95 eV, and without phonons nothing is absorbed between the two.", "The transition across r²SCAN's least direct gap, at Γ, is forbidden or nearly so: its Kane energy 2|p|²/m is under 0.01 eV. The first transition at that point whose mean Kane energy is 1 eV or more lies 0.36 eV higher.", "Direct absorption that is under 1 per μm, but can still matter in a thick piece, begins at the least direct gap of 7.98 eV.", "Some polarisation reaches 1 per μm at 8.34 eV, and at 8.44 eV all of them do, a spread of 0.10 eV. By axis, it is first reached at 8.34 eV across c and 8.44 eV along c.", "Up to 15 eV, the mean ε₂, smoothed by 0.1 eV, has a peak of 1.5 at 13.2 eV.", "The remaining notes are on the crystal's structure and ground state.", "The crystal lies 8 meV per atom above another structure of this formula, one built by analogy with a form of Rb₂CrF₅, in space group Pnma."]}, "run_times": {"this_property": ["HSE06 single point with band energies (8 atoms, 45 k-points, bands at 5 k-points): 9 s on 16 vCPUs (AMD EPYC).", "r²SCAN single point with independent-particle optics (8 atoms, 175 k-points, 68 bands, k·p interpolation between the k-points): 39 s on 4 vCPUs (AMD EPYC).", "r²SCAN single point with independent-particle optics (8 atoms, 175 k-points, 1 k-point for the optics, 22 empty bands): 7 s on 4 vCPUs (AMD EPYC).", "Together these used 5.5 vCPU-minutes."]}}